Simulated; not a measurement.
{"formula": "Hf3Pd3Al2", "space_group": "P6_3/mcm", "property": "Bader charges", "method": {"name": "r²SCAN, with Bader's analysis of the density", "program": "our DFT code", "known_error": "In our tests on over 100 crystals, our DFT code's and VASP's mean charges of an element differed by 0.01 e in the median, and by about 0.3 e at most, in perchlorates, where our DFT code's match a calculation with all the electrons."}, "notes": ["A Bader charge is not an oxidation state: in a salt it's usually smaller, and in an alloy it also counts how the atoms share the space.", "Our own script averages the atoms' charges, and gives any maximum of the density on a bond between two like atoms of a non-metal or metalloid to those atoms.", "Electrons between the atoms, as in an electride, count as an atom's unless the density has a maximum there.", "The values leave out spin–orbit coupling."], "values": {"mean_charges_e": {"Hf": 1.4, "Pd": -2.18, "Al": 1.16}, "mean_basin_volumes_Å3": {"Hf": 15.8, "Pd": 24.1, "Al": 9.8}}, "structure": {"cell": {"a": 7.85, "c": 5.222}, "sites": [["Hf", "6g", 0.2492, 0, 0.25], ["Pd", "6g", 0.5969, 0, 0.25], ["Al", "4d", "1/3", "2/3", 0]], "relaxed_in": "r²SCAN", "starting_structure": "a calculated one from the Alexandria database"}, "ground_state": {"method": "r²SCAN", "program": "our DFT code", "energy_above_hull_meV_per_atom": 5, "magnetic_order": "none"}, "run_times": {"this_property": ["Our DFT code, r²SCAN single point with Bader charges (16 atoms, 490 k-points): 66 s on 4 vCPUs (AMD EPYC)."]}}